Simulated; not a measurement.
{"formula": "Li5BiS4", "space_group": "Immm", "property": "effective masses", "method": {"name": "r²SCAN without spin–orbit coupling or phonons, as the bare bands' conductivity masses, averaged over each edge's carriers at 300 K", "program": "The DFT code and BoltzTraP2 26.3.1", "known_error": "Without spin–orbit coupling, masses in compounds of Tl, Pb, Bi, Po or At can be far off, and in our tests on two lead chalcogenides were about four times the measured ones or more."}, "notes": ["A carrier's mass is the harmonic mean over directions.", "The distance to the next band is the least at one k-point, among the states within 0.1 eV of the edge.", "Spin–orbit coupling on its heavy atoms can change the masses markedly.", "Values are capped at 50 mₑ. A heavier mass is only rough, and the interpolation's noise can make it far too light.", "Coordinates of k are in the reciprocal axes of the conventional cell.", "The remaining notes are on the crystal's structure and ground state.", "Without spin–orbit coupling, the gap in r²SCAN of a compound of Pb, Bi or Po can be far wider than the real one, as it is in PbTe and Bi₂Te₃.", "With spin–orbit coupling a gap in r²SCAN is usually too narrow, so it needn't be nearer the real one than the gap without."], "caution": "Some of these results are doubtful; see the notes after them.", "values": {"electron_mass_mₑ": 0.51, "electron_masses_by_direction_mₑ": {"along a": 0.24, "along b": 0.99, "along c": 1.4}, "electron_density_of_states_mass_mₑ": 1.1, "effective_density_of_conduction_states_at_300_K_per_cm3": 2.8e+19, "conduction_bottom_at": "zone-boundary point k = (0, 0.5, 0.5)", "distance_to_the_next_conduction_band_eV": 0.23, "hole_mass_mₑ": 0.58, "hole_masses_by_direction_mₑ": {"along a": 0.37, "along b": 0.4, "along c": "over 50"}, "hole_density_of_states_mass_mₑ": 2.8, "effective_density_of_valence_states_at_300_K_per_cm3": 1.2e+20, "valence_top_at": "near k = (0.15, 0.5, 0.47)", "distance_to_the_next_valence_band_eV": 1.11}, "structure": {"cell": {"a": 3.937, "b": 7.223, "c": 13.436}, "sites": [["Li", "2a", 0, 0, 0], ["Li", "8l", 0, 0.2099, 0.3214], ["Bi", "2d", 0.5, 0, 0.5], ["S", "4h", 0, 0.2732, 0.5], ["S", "4j", 0.5, 0, 0.2865]], "relaxed_in": "r²SCAN", "starting_structure": "a calculated one from the Materials Project"}, "ground_state": {"method": "r²SCAN", "program": "dft", "energy_above_hull_meV_per_atom": 53, "magnetic_order": "none"}, "notes_on_the_results": {"notes": ["Holes, whose edge lies at a point near k = (0.15, 0.5, 0.47): 0.37 mₑ along a, 0.40 along b and 820 along c, with a harmonic mean of 0.58. Their density-of-states mass, with all bands and valleys, is 2.78 mₑ. At the edge's own wavevector, the next band lies 1.39 eV lower. Among the states within 0.1 eV of the edge, that vertical distance falls to about 1.11 eV.", "With spin–orbit coupling the conduction bottom is at Γ, so the electrons' masses may differ from these.", "The remaining notes are on the crystal's structure and ground state.", "Learned potentials relaxed some other structures of this formula and put them higher, and DFT didn't calculate them, so one may still be lower."]}, "run_times": {"this_property": ["r²SCAN single point with band energies, 2 runs (10 atoms, 48 k-points): 3 s (bands at 1 k-point) and 6 s (bands at 60 k-points) on 4 vCPUs (AMD EPYC).", "r²SCAN single point with band energies, 5 runs (10 atoms, 48 k-points): from 4 s (bands at 258 k-points) to 8 s (bands at 320 k-points) on 16 vCPUs, summing to 32 s.", "BoltzTraP2, band interpolation and Boltzmann transport (10 atoms, 3 bands, 753 irreducible k-points): 26 s on 4 vCPUs (AMD EPYC).", "Together these used 11 vCPU-minutes."]}}